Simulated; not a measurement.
{"formula": "PdIrF6", "space_group": "R-3", "property": "orbital make-up of the electronic states", "method": {"name": "r²SCAN, with Löwdin's projections of the states", "program": "our DFT code", "known_error": "In our tests on 61 crystals, our DFT code and VASP agreed within 0.05 eV on a centre and 1 point on a share nine times in ten, but another choice of orbitals often changes a share by 10 to 60% of itself, and typically moves a centre by 0.1 eV, or by 0.3 for an early metal's d and 0.7 for a metal's p."}, "notes": ["Our DFT code projects the states on free atoms' orbitals, made orthogonal by Löwdin's method, and our own script averages over energy, so counts and shares are approximate.", "A shell's centre is the mean energy of the middle 80% of its filled states, over all its element's atoms, and its marks are the means around their 10% and 90% points. Its count includes its share of the bonds, so a formally empty shell has one too.", "What a shell has below the lowest energy that is counted, as in the 2s bands of N, O and F, is left out, so its count can be short.", "Energies are from the valence-band top, and states are counted down to −12 eV. A shell may have gaps between its marks, so its centre is a mean and needn't be a level. Weight in a distant band can pull a mark far out, and the centre too.", "The shares of the highest filled and the lowest empty state are means over any states that are degenerate with them. Those within 0.3 eV can differ, since a flatter band nearby can outweigh that state.", "The rest of the states lies in shells that aren't named, such as most elements' outer s, or in no orbital, as between the atoms. Most metals' empty p shells aren't projected on, so their neighbours' counts and shares take in part of that weight.", "These states are calculated without spin–orbit coupling, which would split Ir 5d, and could mix or swap the make-up of the band edges.", "The remaining notes are on the crystal's structure and ground state.", "The ground state's two gaps alone don't show whether spin–orbit coupling has inverted the bands.", "The magnetic orders were compared without spin–orbit coupling, which is strong on Ir, and can change which is lowest.", "r²SCAN can choose the wrong magnetic order, or give one to a crystal that really has none."], "caution": "The crystal's structure or ground state is in some doubt; see the notes after the results.", "structure": {"cell": {"a": 5.049, "c": 14.316}, "sites": [["Pd", "3a", 0, 0, 0], ["Ir", "3b", 0, 0, 0.5], ["F", "18f", -0.0168, 0.3441, 0.9128]], "relaxed_in": "r²SCAN", "starting_structure": "a calculated one from the Open Quantum Materials Database"}, "values": {"filled_shells": {"Pd 4d": {"electrons_per_atom": 8.3, "centre_eV": -2.19, "lower_mark_eV": -5.7, "upper_mark_eV": -1.1}, "Ir 5d": {"electrons_per_atom": 6.4, "centre_eV": -3.41, "lower_mark_eV": -7.5, "upper_mark_eV": -0.2}, "F 2p": {"electrons_per_atom": 5.5, "centre_eV": -4.94, "lower_mark_eV": -7.2, "upper_mark_eV": -2.6}}, "shares_within_0.3_eV_of_the_valence_band_top_percent": {"Ir 5d": 56, "F 2p": 32, "Pd 4d": 10, "the rest": 2}, "shares_within_0.3_eV_of_the_conduction_band_bottom_percent": {"Ir 5d": 67, "F 2p": 29, "Pd 4d": 3, "the rest": 1}, "shares_of_the_highest_filled_state_percent": {"Ir 5d": 55, "F 2p": 34, "Pd 4d": 9, "the rest": 2}, "shares_of_the_lowest_empty_state_percent": {"Ir 5d": 72, "F 2p": 26, "the rest": 2}}, "ground_state": {"method": "r²SCAN", "program": "our DFT code", "energy_above_hull_meV_per_atom": 0, "magnetic_order": "antiferromagnetic"}, "notes_on_the_results": {"notes": ["The remaining notes are on the crystal's structure and ground state.", "In its magnetic order, a distortion strains the crystal by up to 0.7% and shifts atoms by up to 0.02 Å, which is averaged out in the structure that is given.", "Without a U, the gap in r²SCAN of a compound with moments on an open d shell can be several times too narrow."]}, "run_times": {"this_property": ["Our DFT code, r²SCAN single point with density of states (16 atoms, 144 k-points, 880-point k-mesh for the density of states, spin-polarised): 2.5 min on 16 vCPUs (AMD EPYC)."]}}